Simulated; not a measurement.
{"formula": "V3CrC", "space_group": "C2/m", "property": "electric field gradients and quadrupole couplings", "method": {"name": "r²SCAN", "program": "dft", "known_error": "In our tests on 74 crystals, none a known magnet or with a U, 83 quadrupole couplings lay typically 10% from the measured ones, but small ones can be far off, and in four salts with nearly degenerate d orbitals Fe's Mössbauer splittings were mostly 1.6 to 3 times too large."}, "notes": ["The gradients are for atoms at rest. Vzz is the tensor's principal value of largest size. A coupling is the size of eQVzz/h, for the isotope's tabulated quadrupole moment Q (Stone, IAEA, INDC(NDS)-0833, 2021). A site's number counts its element's sites in the structure's order.", "The gradients are those of the magnetic state, whose order, uneven filling of the orbitals or slight distortion can give a site a gradient or an asymmetry that the structure's symmetry forbids. Where it makes a site's atoms differ, the largest is given. An NQR line leaves out the hyperfine field of that order, which would split it.", "The remaining notes are on the crystal's structure and ground state.", "r²SCAN puts the magnetic metals Cr, Fe and Co too low in energy beside many of their compounds, so one that has been made can seem unstable, most of all where that element is among its competing phases."], "caution": "Some of these results are doubtful; see the notes after them.", "values": {"sites": {"V1": {"Vzz_1e21_V_per_m2": 4.74, "asymmetry": 0.77, "Vzz_axis": "along b", "isotope": "51V", "quadrupole_coupling_size_MHz": 5.96, "highest_NQR_line_MHz": 1.2}, "V2": {"Vzz_1e21_V_per_m2": -5.38, "asymmetry": 0.38, "Vzz_axis": "towards a neighbouring C", "isotope": "51V", "quadrupole_coupling_size_MHz": 6.76, "highest_NQR_line_MHz": 1.43}, "V3": {"Vzz_1e21_V_per_m2": 5.51, "asymmetry": 0.48, "Vzz_axis": "at 80° to its shortest bond (to C)", "isotope": "51V", "quadrupole_coupling_size_MHz": 6.92, "highest_NQR_line_MHz": 1.45}, "Cr": {"Vzz_1e21_V_per_m2": 3.5, "asymmetry": 0.44, "isotope": "53Cr", "quadrupole_coupling_size_MHz": 12.7, "highest_NQR_line_MHz": 6.55}, "C": {"Vzz_1e21_V_per_m2": -0.71, "asymmetry": 0.98}}}, "structure": {"cell": {"a": 9.123, "b": 4.12, "c": 6.675, "beta": 112.48}, "sites": [["V", "4i", 0.1077, 0, 0.2172], ["V", "4i", 0.1383, 0, 0.6445], ["V", "4i", 0.3648, 0, 0.0698], ["Cr", "4i", 0.3806, 0, 0.5578], ["C", "4i", 0.1278, 0, 0.9346]], "relaxed_in": "r²SCAN", "starting_structure": "a calculated one from the Alexandria database"}, "ground_state": {"method": "r²SCAN", "program": "dft", "energy_above_hull_meV_per_atom": 82, "magnetic_order": "antiferromagnetic"}, "notes_on_the_results": {"notes": ["By Löwdin's projections, V1's d orbitals hold 3.87 electrons, and dxy + dx²−y² − (dxz + dyz)/2 − dz² is −0.03, with z along the axis of Vzz; V2's d orbitals hold 3.91 electrons, and dxy + dx²−y² − (dxz + dyz)/2 − dz² is +0.02, with z along the axis of Vzz; V3's d orbitals hold 3.87 electrons, and dxy + dx²−y² − (dxz + dyz)/2 − dz² is −0.01, with z along the axis of Vzz. These counts move charge from anions to cations, so they compare only between sites with like neighbours, and to about 0.03 electron. A positive imbalance makes Vzz more positive, but uneven p orbitals, which aren't counted, often outweigh it.", "At Cr and C, a coarser mesh of k-points may change the gradient by up to a quarter, or by 0.04 × 10²¹ V/m² where it is small.", "Where the asymmetry is near 1, Vzz's sign and axis say little.", "The remaining notes are on the crystal's structure and ground state.", "Only some starts reach its moments, and DFT often gives such a metal moments that the real one lacks, so this one's may not be real."]}, "run_times": {"this_property": ["r²SCAN single point with electric field gradients, 2 runs (20 atoms, spin-polarised): 54 s (400 k-points) and 2.8 min (972 k-points) on 16 vCPUs (AMD EPYC).", "r²SCAN single point (20 atoms, 400 k-points, spin-polarised): 74 s on 16 vCPUs (AMD EPYC).", "Together these used 78 vCPU-minutes."]}}